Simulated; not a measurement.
{"material": "amorphous La₉₃Ti₇ oxide", "family": "amorphous high-κ oxides", "design": {"base": "La", "second": "Ti", "second_percent": 7, "third": null, "third_percent": 0, "fourth": null, "fourth_percent": 0, "nitrogen": 0}, "nominal_atomic_percent": {"La": 36.69, "O": 60.55, "Ti": 2.76}, "method": "One cell of this glass, which learned potentials quenched from the melt and DFT then relaxed. One cell's values scatter about the glass's. Springs kept the hot anions from pairing. So fast a quench leaves more disorder than a real glass has, and the composition may really crystallise or unmix. VASP then calculated the cells in r²SCAN+rVV10 at one k-point, without spin. A cell counts as relaxed if no force is over 0.15 eV/Å. A learned potential proposes how the ions follow a strain or a field, and directions in which it slides are pinned. That can leave one cell's modulus a fifth too high. The moduli are Voigt's averages, an upper bound. Neighbours are counted within 1.32 times the cation's usual distance to its three nearest anions, and their means are over the cations. The mean bond length averages each kind of bond's median. The formation energy is from the elements' crystals and molecules, whose runs had their own cutoff and k-meshes, with no correction. The electrons' responses are plain r²SCAN's. The spectrum is of independent electrons on a finer mesh, with the empty bands raised by HSE06's shift. Tauc's line is fitted where α is 30,000 to 200,000 per cm, and no gap is given where it ends well below the cells' lowest transitions. The index is at 633 nm, from ε∞ in a finite field, with that spectrum's dispersion.", "check_against_measurements": {"summary": "Against measurements on dense films and bulk glasses of oxides and oxynitrides, this method's mean error, and its root-mean-square error in a change, were: density 1% low and 5% (45 cases); Young's modulus 18% low and 21% (29 cases); index 1% high and 3% (34 cases); dielectric constant κ 3% low and 37% (76 cases); Tauc gap 13% low and 23% (31 cases, and 1 with no value). Over amorphous materials of all sorts, they were 1% high and 2% for 50 bond lengths, and 1% high and 13% for 53 coordination numbers. No formation energy or thermal conductivity was compared.", "properties": {"density": {"bar": "met", "least_change_taken_as_resolved": "12%"}, "Young's modulus": {"bar": "missed, with an error in a change of 21% (23% among films), against a bar of 11% and 64% for predicting no change", "least_change_taken_as_resolved": "26%"}, "refractive index": {"bar": "missed, with an error in a change of 4.1% among films, against a bar of 3.5% and 19% for predicting no change", "least_change_taken_as_resolved": "7%"}, "dielectric constant κ": {"bar": "missed, with an error in a change of 37% (45% among films), against a bar of 15% and 90% for predicting no change", "least_change_taken_as_resolved": "57%"}, "Tauc gap": {"bar": "missed, with an error in a change of 23%, against a bar of 9% and 39% for predicting no change", "least_change_taken_as_resolved": "26%"}, "mean bond length": {"bar": "missed, with an error in a change of 2.7% among films, against a bar of 2% and 22% for predicting no change", "least_change_taken_as_resolved": "4%"}, "mean coordination number": {"bar": "missed, with an error in a change of 13% (15% among films), against a bar of 10% and 69% for predicting no change", "least_change_taken_as_resolved": "17%"}}}, "known_limit": "In the comparison with measurements, five of nine films with much La or Zr had a calculated κ of 1.6 to 1.8 times the measured one, though two of LaLuO₃ had a third too little. So a rise in κ that comes from adding either may not be real.", "atoms_in_the_cell": {"La": 36, "O": 60, "Ti": 3}, "density_g_per_cm3": 5.999, "youngs_modulus_gpa": 67.87, "mean_coordination": 6.128, "mean_bond_length_angstrom": 2.413, "formation_energy_ev_per_atom": -3.641, "bulk_modulus_gpa": 70.814, "shear_modulus_gpa": 25.32, "failures": [], "structure_from_the_learned_potential": {"cubic_cell_side_angstrom": 11.915, "positions_angstrom": {"La": [[10.307, 8.525, 8.72], [4.319, 7.848, 11.42], [9.382, 1.322, 9.233], [5.056, 4.254, 5.758], [7.085, 6.771, 8.27], [7.115, 10.263, 9.563], [5.462, 10.23, 1.906], [3.01, 0.924, 4.811], [11.039, 0.766, 3.43], [1.686, 10.145, 1.826], [9.16, 9.541, 3.056], [1.391, 6.548, 7.484], [7.046, 0.933, 3.948], [0.753, 11.44, 9.139], [0.821, 9.603, 5.562], [7.997, 1.686, 0.677], [0.369, 2.063, 0.216], [9.251, 11.164, 6.386], [1.99, 4.161, 3.277], [11.406, 6.475, 0.792], [3.374, 7.605, 3.819], [5.515, 0.86, 7.364], [0.148, 3.128, 6.412], [3.605, 9.163, 8.208], [11.171, 6.482, 4.539], [1.968, 5.102, 10.731], [8.506, 3.452, 6.022], [3.924, 11.622, 10.699], [8.145, 7.47, 0.152], [6.093, 9.564, 5.743], [10.328, 4.745, 9.546], [6.188, 4.911, 2.177], [4.102, 1.986, 1.203], [6.065, 3.696, 10.097], [2.729, 2.389, 8.714], [10.124, 10.733, 11.909]], "O": [[7.064, 5.002, 4.474], [3.407, 11.639, 1.181], [11.106, 0.692, 10.646], [1.806, 11.051, 3.968], [8.491, 3.064, 10.485], [4.161, 5.382, 3.619], [11.886, 6.832, 9.606], [8.793, 5.899, 6.521], [6.455, 2.434, 5.676], [7.726, 10.66, 4.602], [6.282, 7.162, 6.027], [7.465, 9.104, 1.568], [1.072, 5.187, 5.478], [8.876, 9.146, 10.559], [8.884, 7.476, 4.148], [10.251, 8.425, 1.223], [8.811, 6.413, 9.847], [5.495, 10.479, 7.83], [10.07, 3.209, 7.756], [5.151, 8.918, 3.843], [2.232, 3.505, 1.009], [9.145, 11.858, 2.096], [10.781, 10.615, 4.647], [9.108, 5.44, 1.584], [6.339, 4.505, 7.79], [11.804, 9.493, 10.688], [1.572, 7.288, 11.847], [0.968, 8.256, 3.72], [3.702, 2.527, 6.573], [10.118, 4.227, 4.368], [9.298, 1.339, 5.13], [0.99, 2.249, 4.314], [2.083, 1.265, 10.704], [3.58, 8.681, 1.646], [3.094, 11.615, 8.444], [3.823, 4.12, 9.994], [1.102, 4.297, 8.47], [11.511, 7.7, 6.492], [5.437, 9.966, 11.412], [0.082, 11.827, 1.419], [1.144, 9.081, 8.349], [7.746, 0.357, 7.89], [11.685, 4.349, 11.331], [2.657, 9.593, 10.567], [5.153, 11.822, 5.148], [5.592, 8.058, 9.384], [8.181, 9.062, 7.61], [10.57, 10.873, 8.238], [3.946, 2.505, 3.39], [5.153, 1.584, 9.652], [2.899, 8.2, 6.158], [0.183, 5.485, 2.602], [10.438, 2.642, 1.795], [6.026, 6.385, 0.429], [2.742, 7.107, 9.449], [5.986, 3.263, 0.549], [8.304, 0.04, 10.93], [7.923, 3.108, 2.743], [6.135, 0.678, 1.805], [0.857, 1.321, 7.532]], "Ti": [[9.532, 3.974, 2.631], [7.767, 6.51, 5.186], [1.24, 8.316, 10.258]]}}, "structure_relaxed_by_dft": {"cubic_cell_side_angstrom": 11.911, "positions_angstrom": {"La": [[10.298, 8.5, 8.706], [4.299, 7.846, 11.438], [9.404, 1.306, 9.204], [5.035, 4.268, 5.755], [7.065, 6.754, 8.282], [7.116, 10.252, 9.574], [5.471, 10.231, 1.911], [3.048, 0.92, 4.739], [10.998, 0.805, 3.43], [1.674, 10.119, 1.826], [9.179, 9.555, 3.054], [1.394, 6.537, 7.467], [7.045, 0.935, 3.928], [0.753, 11.415, 9.157], [0.819, 9.599, 5.571], [7.997, 1.686, 0.66], [0.373, 2.044, 0.235], [9.253, 11.156, 6.375], [1.988, 4.155, 3.272], [11.418, 6.503, 0.78], [3.377, 7.623, 3.832], [5.516, 0.874, 7.354], [0.155, 3.114, 6.422], [3.61, 9.163, 8.212], [11.176, 6.499, 4.516], [1.96, 5.076, 10.732], [8.5, 3.453, 6.001], [3.919, 11.602, 10.697], [8.133, 7.464, 0.17], [6.115, 9.571, 5.753], [10.275, 4.706, 9.577], [6.157, 4.892, 2.171], [4.091, 1.987, 1.146], [6.064, 3.666, 10.083], [2.719, 2.36, 8.708], [10.115, 10.725, 11.9]], "O": [[7.056, 5.022, 4.469], [3.393, 11.633, 1.197], [11.106, 0.686, 10.655], [1.91, 10.966, 3.997], [8.504, 3.061, 10.444], [4.151, 5.4, 3.604], [11.888, 6.828, 9.625], [8.761, 5.897, 6.543], [6.44, 2.457, 5.644], [7.738, 10.66, 4.592], [6.266, 7.156, 6.049], [7.495, 9.133, 1.555], [1.086, 5.183, 5.469], [8.879, 9.134, 10.557], [8.879, 7.522, 4.188], [10.29, 8.438, 1.25], [8.797, 6.411, 9.852], [5.5, 10.497, 7.842], [10.058, 3.219, 7.752], [5.161, 8.932, 3.858], [2.225, 3.498, 1.014], [9.104, 11.894, 2.113], [10.793, 10.637, 4.642], [9.117, 5.475, 1.567], [6.281, 4.504, 7.799], [11.811, 9.477, 10.707], [1.61, 7.285, 11.846], [0.932, 8.239, 3.744], [3.67, 2.514, 6.543], [10.104, 4.245, 4.348], [9.329, 1.35, 5.138], [0.99, 2.223, 4.303], [2.107, 1.265, 10.73], [3.568, 8.675, 1.663], [3.076, 11.631, 8.414], [3.808, 4.064, 10.049], [1.135, 4.285, 8.448], [11.498, 7.682, 6.501], [5.438, 9.963, 11.418], [0.056, 11.794, 1.445], [1.139, 9.072, 8.349], [7.764, 0.409, 7.828], [11.691, 4.302, 11.313], [2.654, 9.602, 10.555], [5.175, 11.822, 5.137], [5.596, 8.068, 9.405], [8.163, 9.051, 7.606], [10.564, 10.845, 8.231], [3.949, 2.526, 3.336], [5.168, 1.549, 9.653], [2.9, 8.177, 6.174], [0.181, 5.481, 2.578], [10.43, 2.655, 1.77], [6.012, 6.401, 0.442], [2.753, 7.104, 9.431], [5.998, 3.258, 0.528], [8.298, 0.051, 10.905], [7.925, 3.128, 2.729], [6.123, 0.679, 1.79], [0.782, 1.332, 7.61]], "Ti": [[9.533, 3.999, 2.605], [7.758, 6.524, 5.199], [1.237, 8.293, 10.253]]}}, "run_times": ["melt and quench on the learned potential PET-MAD-S 1.6 (with VASP's single points, to correct its pressure), 6 runs (99 to 101 atoms): 8,314 to 14,111 s each on 4 vCPUs (AMD EPYC).", "r²SCAN+rVV10 relaxation in VASP, 6 runs (99 to 101 atoms): 585 to 9,013 s each on 16 vCPUs (AMD EPYC, Intel Xeon).", "r²SCAN response to a field in VASP, 4 runs (99 to 101 atoms): 2,275 to 4,674 s each on 16 vCPUs (AMD EPYC, Intel Xeon).", "r²SCAN+rVV10 force constants in VASP, 4 runs (99 to 101 atoms): 1,679 to 2,341 s each on 16 vCPUs (AMD EPYC).", "r²SCAN+rVV10 elastic constants in VASP, 6 runs (99 to 101 atoms): 2,365 to 4,185 s each on 16 vCPUs (AMD EPYC).", "HSE06 levels in VASP, 4 runs (99 to 101 atoms): 507 to 935 s each on 16 vCPUs (AMD EPYC).", "r²SCAN optical spectrum in VASP, 4 runs (99 to 101 atoms): 2,121 to 4,145 s each on 16 vCPUs (AMD EPYC, Intel Xeon)."]}